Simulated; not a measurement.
{"formula": "La2NpHfN4", "space_group": "P2/m", "property": "band gap", "method": {"name": "HSE06, without phonons or spin–orbit coupling", "program": "dft", "known_error": "In our tests HSE06 left no gap in two magnets that are measured to have one of about 1 eV or more."}, "notes": ["The calculation keeps the crystal's symmetry, so it could miss a gap that needs orbitals or charges to order, or atoms to pair.", "The remaining notes are on the crystal's structure and ground state.", "A partly filled 5f shell has several states in r²SCAN, and a calculation can end in one that is up to 0.1 eV per atom above the lowest, with another gap and another ranking of the magnetic orders. In our tests, r²SCAN's volumes for metals with moments on uranium, plutonium or americium ran from 6% too small to 15% too large.", "The ground state's moments on neptunium are the spins alone, without the orbital moments that spin–orbit coupling brings. The real moments on neptunium, and their order, may be quite different, and in many such metals they vanish.", "DFT can miss strong correlation in the 5f bands of neptunium, so the real states at the Fermi level may be quite different.", "r²SCAN can give a metal moments that are too large, or that the real one lacks, and can choose the wrong order."], "structure": {"cell": {"a": 6.02, "b": 3.458, "c": 6.226, "beta": 108.42}, "sites": [["La", "1a", 0, 0, 0], ["La", "1e", 0.5, 0.5, 0], ["Np", "1f", 0, 0.5, 0.5], ["Hf", "1g", 0.5, 0, 0.5], ["N", "2m", 0.251, 0, 0.7045], ["N", "2n", 0.277, 0.5, 0.2954]], "relaxed_in": "r²SCAN", "starting_structure": "a calculated one from the Alexandria database"}, "values": {"band_gap_eV": 0.0}, "ground_state": {"method": "r²SCAN", "program": "dft", "energy_above_hull_meV_per_atom": 7, "band_gap_eV": 0.0, "band_gap_with_spin_orbit_eV": 0.0, "magnetic_order": "antiferromagnetic"}, "run_times": {"this_property": ["HSE06 single point with band energies, 4 runs (16 atoms, 70 k-points, bands at 11 k-points, spin-polarised): 14 to 34 min each on 16 vCPUs, summing to 98 min.", "PBEsol+U single point, 3 runs (16 atoms, 15 k-points, spin-polarised): 24 to 78 s each on 4 vCPUs (Intel Xeon), summing to 2.3 min.", "PBEsol+U search for the lowest filling of the orbitals (16 atoms, 15 k-points, spin-polarised, light settings): 2.6 min on 4 vCPUs (Intel Xeon).", "Together these used 26 vCPU-hours."]}}